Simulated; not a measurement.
{"formula": "KUI2Br8", "space_group": "P-1", "property": "relaxed structure and formation energy", "method": {"name": "r²SCAN+rVV10", "program": "dft", "known_error": "On compounds of Pa to Cm in our tests, with or without rVV10, it missed over 50 measured formation enthalpies by 0.07 to 0.08 eV per atom and 147 volumes by 2.2% on average. Its competing phases and elements may have used any of our builds. Put on one zero, their energies agreed within 0.13 meV per atom in nine of ten, but about one magnetic run in fifty ended in another state."}, "notes": ["A learned potential took the relaxation's first steps, and DFT finished it. No distortion of lower symmetry was looked for, except any that an order of spins or orbitals brings, so the crystal may be unstable against one.", "The values with spin–orbit coupling rest on a further run, with no atom moved and the spins started along c. All the others leave it out. With Pa to Cm we haven't tested the coupling's effect on the formation energy against measurement, and it can differ much between functionals and between programs.", "The hull is built from a list of measured and predicted phases of these elements, in the same method. Most of those were relaxed by a learned potential and then loosely by DFT, which in a few left the potential's cell as it was.", "In our tests the cohesive energies of Th to Cm missed by up to 1 eV per atom.", "A label such as Br1 counts that element's sites, in the structure's order.", "Our list of phases has no other structure of this formula, so none was compared.", "A partly filled 5f shell has several states in r²SCAN, and a calculation can end in one that is up to 0.1 eV per atom above the lowest, with another gap and another ranking of the magnetic orders.", "The moments on uranium are the spins alone, without the orbital moment, which opposes the spin and is usually as large or larger. The real moments on uranium, and their order, may be quite different, or they may vanish.", "Uranium has no stable isotope, so this crystal is radioactive.", "With spin–orbit coupling a gap in r²SCAN+rVV10 is usually too narrow, so it needn't be nearer the real one than the gap without.", "r²SCAN+rVV10 can choose the wrong magnetic order, or give one to a crystal that really has none."], "caution": "Some of these results are doubtful; see the notes after them.", "values": {"formation_energy_eV_per_atom": -1.036, "energy_above_hull_meV_per_atom": 42, "cohesive_energy_eV_per_atom": 2.84, "band_gap_eV": 1.13, "gap_is_direct": false, "least_direct_gap_eV": 1.18, "density_g_per_cm3": 4.06, "volume_Å3_per_atom": 39.89, "magnetic_order": "ferromagnetic", "kind_of_order_is_decided_in_this_method": false, "net_moment_μB_per_formula_unit": 1.0, "formation_energy_with_spin_orbit_eV_per_atom": -1.048, "band_gap_with_spin_orbit_eV": 0.91, "dimensions_of_bonding": 2, "is_polar": false, "nearest_neighbours_Å": {"I–Br": 2.57, "U–Br": 2.67, "K–Br": 3.26}, "neighbours": {"K": "6 Br (2 at 3.26, 2 at 3.29 and 2 at 3.30 Å) [KBr₆ octahedron, angles 72 to 108°; 2 more Br at 4.12 Å]", "U": "6 Br (2 at 2.67, 2 at 2.68 and 2 at 2.72 Å) [UBr₆ octahedron]", "I": "2 Br at 2.57 and 2.96 Å (179° apart)", "Br1 and Br2": "1 U at 2.67 to 2.68 Å and 1 K at 3.26 to 3.29 Å", "Br3": "1 U at 2.72 Å and 1 I at 2.96 Å", "Br4": "1 I at 2.57 Å and 1 K at 3.30 Å"}, "lowest_mixture_of_other_formulas": [{"formula": "KUBr6", "space_group": "Cc", "share_of_atoms": 0.667, "formation_energy_eV_per_atom": -1.583, "structure_is_by_analogy": true}, {"formula": "IBr", "space_group": "Cmcm", "share_of_atoms": 0.333, "formation_energy_eV_per_atom": -0.07, "structure_is_from": "the Materials Project"}], "energy_above_that_mixture_meV_per_atom": 42}, "structure": {"cell": {"a": 6.756, "b": 8.35, "c": 9.016, "alpha": 102.45, "beta": 88.68, "gamma": 105.29}, "sites": [["K", "1a", 0, 0, 0], ["U", "1b", 0, 0, 0.5], ["I", "2i", 0.4581, 0.519, 0.7618], ["Br", "2i", 0.0576, 0.7792, 0.6598], ["Br", "2i", 0.1051, 0.8038, 0.2519], ["Br", "2i", 0.3994, 0.1825, 0.5523], ["Br", "2i", 0.4941, 0.1929, 0.052]], "relaxed_in": "r²SCAN+rVV10", "before_relaxation": {"source": "a calculated one from the Alexandria database", "space_group": "P-1", "cell": {"a": 7.297, "b": 9.385, "c": 9.502, "alpha": 109.19, "beta": 90.79, "gamma": 109.04}, "sites": [["K", "1a", 0, 0, 0], ["U", "1b", 0, 0, 0.5], ["I", "2i", 0.4509, 0.5296, 0.771], ["Br", "2i", 0.0708, 0.8112, 0.6381], ["Br", "2i", 0.0848, 0.8209, 0.2425], ["Br", "2i", 0.3874, 0.1942, 0.5705], ["Br", "2i", 0.4896, 0.1816, 0.0433]]}}, "notes_on_the_results": {"notes": ["Another state ties with parallel spins, which are shown by convention.", "The lowest orders that were compared lie within 1 meV per magnetic atom of each other, so in this method the crystal would order only below about 10 K, if at all, unless other pairs of spins couple more strongly.", "The strongest bonds, judged by their lengths, form layers, and the shortest contact between those is Br–Br at 3.18 Å.", "The formation energy is relative to bcc K, α-U, solid I₂ and solid Br₂.", "The magnetic order is undecided, since the lowest states are too close to rank with confidence.", "The band gap is indirect, from a point near k = (0.16, 0.18, −0.53) to the zone-boundary point k = (0.5, −0.5, 0). Both edges of the gap belong to the majority spin. The least direct gap within one spin lies at a point near k = (−0.49, 0.42, 0.22). r²SCAN puts the filled 5f levels of uranium too high and the empty ones too low, so the real gap may be much wider than r²SCAN's, as it was by 1.5 to 2 eV in our tests of three dioxides. Here k is in the reciprocal axes of the conventional cell."]}, "run_times": {"relaxation_and_ground_state": ["The learned potential PET-OMat, first guess at the structure, which DFT may not use (12 atoms): 7 s on 4 vCPUs (AMD EPYC).", "r²SCAN+rVV10 single point, 19 runs (spin-polarised): from 8 s (12 atoms, 18 k-points, light settings) to 31 s (24 atoms, 18 k-points, light settings) on 16 vCPUs (Intel Xeon), summing to 5.2 min.", "r²SCAN+rVV10 single point, 3 runs (12 atoms, light settings): from 9 s (12 k-points) to 17 s (16 k-points, spin-polarised) on 4 vCPUs (Intel Xeon), summing to 40 s.", "r²SCAN+rVV10 relaxation, 4 runs (spin-polarised): from 97 s (12 atoms, 24 k-points, 2 steps) to 17 min (12 atoms, 24 k-points, 31 steps) on 16 vCPUs (Intel Xeon), summing to 29 min.", "r²SCAN+rVV10 single point with band energies, 4 runs (12 atoms, spin-polarised): from 14 s (12 k-points, bands at 17 k-points) to 46 s (80 k-points, bands at 45 k-points) on 16 vCPUs (Intel Xeon), summing to 2.4 min.", "r²SCAN+rVV10+SOC single point with band energies, 2 runs (12 atoms, 12 k-points): 35 s (bands at 17 k-points) and 44 s (with a search for the band edges over many further k-points) on 16 vCPUs (Intel Xeon).", "Together these used 10 vCPU-hours."]}}